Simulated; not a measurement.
{"formula": "BaSr2As4", "space_group": "Fdd2", "property": "Seebeck coefficient against doping and temperature", "of": {"carriers": "holes"}, "method": {"name": "Boltzmann equation at a constant relaxation time, on r²SCAN's bands with spin–orbit coupling and without rVV10", "program": "The DFT code and BoltzTraP2 26.3.1", "known_error": "In our tests on 18 doped crystals with gaps under 1 eV in r²SCAN, it missed 76 measured coefficients by 24 μV/K in the median, and nine in ten by under 100. Our checks add no k-points between the lines that a note describes, so a value can occasionally be off by several times what they show, above all where many bands cross near an edge, as in a supercell."}, "notes": ["Each mass is that of one parabolic band with as many holes and the same conductivity or Seebeck coefficient. Those are of the holes alone, and count the undoped crystal's own among them.", "The values without an axis are for grains of all orientations side by side.", "While one sign of carrier conducts, the coefficient depends on how the relaxation time changes with energy, and not on its length. The second set of values has scattering in proportion to the density of states, which in doped crystals missed measurements by more, nearly always falling short, and sometimes had the wrong sign.", "The highest power factor is sought among the dopings of 10¹⁷ to 10²¹ per cm³ that give the coefficient the carriers' own sign, and leave the Fermi level within 0.5 eV of the gap.", "Doping only moves the Fermi level in the static crystal's bands, which is crude at 10²¹ per cm³. Phonon drag and polarons are left out, and whether the crystal can be so doped or so heated isn't calculated."], "caution": "Some of these results are doubtful; see the notes after them.", "structure": {"cell": {"a": 14.885, "b": 18.065, "c": 6.208}, "sites": [["Ba", "8a", 0, 0, 0], ["Sr", "16b", 0.0024, 0.166, 0.4804], ["As", "16b", 0.0819, 0.3278, 0.5015], ["As", "16b", 0.087, 0.4971, 1.0029]], "relaxed_in": "r²SCAN+rVV10", "starting_structure": "a calculated one, made by putting other elements into a structure from the Materials Project or the Crystallography Open Database and relaxing it with the learned potential PET-OMat"}, "values": {"net_doping_per_cm3": [1e+18, 1e+19, 1e+20, 1e+21], "seebeck_coefficient_microvolt_per_K": {"300 K": [654, 456, 260, 85], "600 K": [687, 526, 329, 138], "900 K": [-247, 383, 364, 171]}, "seebeck_coefficient_with_scattering_by_density_of_states_microvolt_per_K": {"300 K": [615, 417, 225, 67], "600 K": [362, 492, 299, 110], "900 K": [-459, -169, 319, 142]}, "seebeck_coefficient_by_axis_microvolt_per_K": {"a": {"300 K": [650, 452, 257, 94], "600 K": [680, 533, 336, 148], "900 K": [-290, 351, 371, 178]}, "b": {"300 K": [646, 448, 251, 74], "600 K": [677, 516, 319, 129], "900 K": [-285, 366, 366, 178]}, "c": {"300 K": [662, 464, 267, 78], "600 K": [702, 520, 322, 125], "900 K": [-102, 446, 353, 156]}}, "conductivity_over_relaxation_time_1e18_per_ohm_m_s": {"300 K": [0.015, 0.15, 1.5, 11], "600 K": [0.012, 0.11, 1.1, 9.3], "900 K": [0.082, 0.1, 0.86, 7.5]}, "conductivity_over_relaxation_time_by_axis_1e18_per_ohm_m_s": {"a": {"300 K": [0.024, 0.23, 2.2, 17], "600 K": [0.018, 0.17, 1.7, 15], "900 K": [0.16, 0.17, 1.4, 12]}, "b": {"300 K": [0.0062, 0.062, 0.59, 4.1], "600 K": [0.0043, 0.041, 0.4, 3.2], "900 K": [0.032, 0.038, 0.31, 2.6]}, "c": {"300 K": [0.017, 0.17, 1.6, 13], "600 K": [0.012, 0.12, 1.2, 9.8], "900 K": [0.056, 0.1, 0.88, 7.5]}}, "undoped_seebeck_coefficient_microvolt_per_K": {"600 K": -441, "900 K": -335}, "undoped_seebeck_coefficient_with_scattering_by_density_of_states_microvolt_per_K": {"600 K": -677, "900 K": -454}, "undoped_seebeck_coefficient_by_axis_microvolt_per_K": {"a": {"600 K": -515, "900 K": -362}, "b": {"600 K": -452, "900 K": -369}, "c": {"600 K": -173, "900 K": -228}}, "undoped_conductivity_over_relaxation_time_1e18_per_ohm_m_s": {"600 K": 0.0042, "900 K": 0.095}, "undoped_conductivity_over_relaxation_time_by_axis_1e18_per_ohm_m_s": {"a": {"600 K": 0.0087, "900 K": 0.19}, "b": {"600 K": 0.0016, "900 K": 0.037}, "c": {"600 K": 0.0025, "900 K": 0.06}}, "undoped_carriers_of_each_sign_per_cm3": {"600 K": 7.3e+16, "900 K": 2e+18}, "fermi_level_below_the_valence_band_top_eV": {"300 K": [-0.14, -0.08, -0.02, 0.08], "600 K": [-0.33, -0.21, -0.09, 0.05], "900 K": [-0.48, -0.37, -0.19, 0.01]}, "conductivity_mass_in_electron_masses": {"300 K": [1.8, 1.8, 1.9, 2.5], "600 K": [2.5, 2.5, 2.6, 3.0], "900 K": [3.2, 3.2, 3.3, 3.7]}, "seebeck_mass_in_electron_masses": {"300 K": [3.5, 3.5, 3.4, 3.0], "600 K": [3.0, 3.0, 3.0, 2.7], "900 K": [2.7, 2.7, 2.7, 2.5]}, "highest_power_factor_over_relaxation_time_1e10_W_per_m_K2_s": {"300 K": 12, "600 K": 19, "900 K": 22}, "doping_at_that_power_factor_per_cm3": {"300 K": 3e+20, "600 K": 6e+20, "900 K": 8e+20}, "seebeck_coefficient_at_that_power_factor_microvolt_per_K": {"300 K": 175, "600 K": 181, "900 K": 190}, "gap_of_these_bands_eV": 0.81}, "ground_state": {"method": "r²SCAN+rVV10", "program": "dft", "energy_above_hull_meV_per_atom": 12, "magnetic_order": "none"}, "notes_on_the_results": {"notes": ["The undoped crystal's own electrons and holes change the coefficient by 10 μV/K or more up to 10¹⁸ per cm³ at 600 K and up to 10¹⁹ at 900 K, and the second set's often at heavier doping and lower temperature too. Those values, of which some even have their sign reversed, hang on the gap, and on giving electrons and holes the same relaxation time. r²SCAN usually makes a gap too narrow. HSE06 gives these bands a gap of 1.11 eV.", "The bands have a gap of 0.81 eV, against a gap of 0.83 eV without spin–orbit coupling.", "Within 0.3 eV of their top, the valence bands have maxima at a point near k = (0.01, 0.01, 0.4) (2 valleys), at a point near k = (0.22, 1, 0.36) (4 valleys, in one spin–orbit branch), at a point near k = (0, 1, 0.28) (2 valleys, in one spin–orbit branch, 0.08 eV lower) and at a point near k = (0, 1, 0.25) (2 valleys, in one spin–orbit branch, 0.12 eV lower). Here k is in the reciprocal axes of the conventional cell. Valleys with a barrier of under 15 meV between them count as one. Where the coupling parts the spins, a valley that is named for a point may lie beside it. Where two bands cross, the interpolation can make the crossing look like a valley.", "The sums count the calculated bands' states within 1.2 eV of the band edges, with BoltzTraP2's limit on the Fermi function's argument (fd._FD_XMAX) set to 60. For the second set, our script finds the mean squared velocity at each energy in bins of 0.005 meV, on up to eight randomly shifted k-meshes.", "BoltzTraP2 interpolated the bands from 806 k-points that symmetry leaves distinct, and misses further points near the edges by about 1 meV. The crystal's lattice planes lie up to 9.0 Å apart, so each k-point near a band edge was put on a line of 16 across the zone, at right angles to those planes. As a check, the sums were repeated with lines of half as many, and with a Fourier series that is smoother from one line to the next, each time with other random shifts. That changes the given tables of Seebeck coefficients and conductivities by 2% or less, with a coefficient's size taken as at least 86 μV/K and at most 500.", "The undoped values hang on the gap, and the coefficient above all on the assumption that electrons and holes have the same relaxation time. At 600 K they hold only for a perfect crystal, since a real one's defects can outnumber so few carriers. At 300 K so few carriers cross the gap that they aren't given.", "The remaining notes are on the crystal's structure and ground state.", "At its size, the gap in r²SCAN+rVV10 is typically 20 to 40% too narrow, by our tests, and can be under half the real one."]}, "run_times": {"this_property": ["r²SCAN single point, 2 runs (14 atoms): 13 s (24 k-points) and 37 s (96 k-points) on 4 vCPUs (AMD EPYC).", "r²SCAN single point with band energies, 2 runs (14 atoms, 75 k-points): 11 s (bands at 29 k-points) and 30 s (bands at 89 k-points) on 16 vCPUs (AMD EPYC).", "r²SCAN+SOC single point with band energies, 3 runs (14 atoms, 48 k-points): from 95 s (bands at 27 k-points) to 2.8 min (bands at 133 k-points) on 16 vCPUs, summing to 6.3 min.", "r²SCAN+SOC single point with band energies, 3 runs (14 atoms, 48 k-points): from 5.8 min (bands at 189 k-points) to 9.6 min (bands at 190 k-points) on 16 vCPUs (Intel Xeon), summing to 22 min.", "BoltzTraP2, band interpolation and Boltzmann transport, 3 runs (14 atoms, 22 bands): from 13 s (424 irreducible k-points) to 17 s (806 irreducible k-points) on 4 vCPUs (AMD EPYC), summing to 46 s.", "BoltzTraP2, band interpolation and search for valleys (14 atoms, 22 bands, 244 irreducible k-points): 2 s on 4 vCPUs (Intel Xeon).", "Together these used 7.9 vCPU-hours."]}}